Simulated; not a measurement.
{"material": "A free film of wurtzite (P6₃mc) GaN with (10-10) faces, 6 layers of cations thick, in a 2×1 cell, at its crystal's own lattice, with 3 × (H2O taken up) on each face of the cell", "series": ["A free film of a compound in the phase wurtzite (P6₃mc) with (10-10) faces, 6 layers of cations thick, in a 2×1 cell, at its crystal's own lattice, with 3 × (H2O taken up) on each face of the cell. What changes is the compound.", "A free film of wurtzite (P6₃mc) GaN with (10-10) faces, 6 layers of cations thick, in a 2×1 cell, at its crystal's own lattice, with n × (H2O taken up) on each face of the cell. What changes is the number n.", "A free film of wurtzite (P6₃mc) GaN with (10-10) faces, 6 layers of cations thick, in a 2×1 cell, at its crystal's own lattice, with both faces ended alike. What changes is the ending."], "method": "Plane-wave PAW DFT in VASP 6.6.1, with static nuclei and a 600 eV cutoff, on a neutral periodic film of Ga24N24H12O6 with 14 Å of vacuum and a dipole correction. It was cut from the crystal's r²SCAN+rVV10 structure (indexed on a cell of 3.185, 3.185 and 5.188 Å at 90.0°, 90.0° and 120.0°), with a face of 6.369 × 5.188 Å at 90.0°. Energies are on a 3×2 k-mesh that is shifted off Γ. Levels are on a 3×4 one with Γ, which can miss a band's edge, and so are HSE06's energies, as differences from r²SCAN+rVV10's. One-shot HSE06 is HSE06's energy and levels on r²SCAN+rVV10's orbitals, without self-consistency. There is no vibrational energy, substrate or electrode. The learned potential PET-MAD, with an electrostatic term of ours, relaxed 904 arrangements of a face on 2 cuts of the crystal, with the inside held, and then 64 whole films. It also relaxed 3 starts made from the forms that like films take at another thickness or strain, in a smaller cell or in a like compound. With steps from PET-MAD, r²SCAN+rVV10 relaxed 5 structures, and this is the lowest that keeps the phase. The others ended +0.04, +0.27, +0.29 and +0.31 eV from it. No larger cell was searched, and no other phase unless this film or a like one fell into it. Its cations were cut only as they can be in the face's smallest cell. Every atom was free, with no symmetry. The other functionals' values are single points on that structure and on its crystal's. By our own marks, a film keeps its phase if at most a twentieth of its middle layers' bonds break, as few are new, and as vectors they lie within 0.28 Å of the crystal's on average. A bond that moves by over 1.2 Å counts as broken.", "known_errors": ["r²SCAN+rVV10's adsorption energies of water, with no vibrations, against 10 heats measured on oxides' powders: 39% off on average (our mark is 25%), and 10 are too large in size; the changes between them are 59% off (mark 50%), and 26 of 33 go the right way. This missed our marks.", "r²SCAN+rVV10's adsorption energies of water and ammonia, with no vibrations, against 6 from thermal desorption off single faces of TiO2 and MgO: 24% off on average (our mark is 25%), and 5 are too large in size; the changes between them are 40% off (mark 50%), and 6 of 6 go the right way. This met our marks.", "r²SCAN+rVV10's surface energies with water, against 7 measured on powders: 62% off on average (our mark is 25%), and 0 are too large in size; the changes between them are 92% off (mark 50%), and 13 of 17 go the right way. This missed our marks.", "The crystals' ionisation energies in HSE06, one-shot or self-consistent, against 9 from photoemission on oxides and GaN: 7% off on average (our mark is 10%), and 3 are too large in size; the changes between them are 71% off (mark 50%), and 24 of 27 go the right way. This missed our marks.", "A search with twice the effort, from another seed, found a lower form, by over 0.02 J/m², in 3 of 34 films with an ending or moved ions that keep their phase. The largest gain was 0.09 J/m², or 8% of their mean surface energy.", "The records give the forms so found, but a film with no such start may have missed as much.", "With hydrogen on the faces, the levels depend on which of several nearly tied arrangements is lowest. In 33 of our first 94 watered films with several forms, those within 0.1 eV of each other differed by over 0.5 eV in the vacuum's step, and by up to 1.9 eV, or 30% of an ionisation energy.", "In PBEsol, Quantum ESPRESSO's energies for each area differ from VASP's by 1.1% on average, in 82 of our bare films.", "On average over the 22 of our bare GaN films that had both, one-shot HSE06 differs from self-consistent HSE06 by 0.2% in the energy for each area, +0.15 eV (+2.4%) in the ionisation energy and -0.00 eV (-0.1%) in the gap."], "doubts": ["Some of these results are doubtful; see the notes after them."], "thickness_at_the_crystal's_density_nm": 1.65, "r²SCAN+rVV10_phase": "Of the 48 bonds that its middle has as cut, it has broken 0, and it has made 0 new. As vectors they lie 0.00 Å from the crystal's. The coordination there is 4.0. So it keeps its phase.", "energies": {"about": "The film's energy over that of its crystal and the gases, for the area of its two faces, so it's their mean. The cell takes up 6 H2O, as free molecules at 0 K.", "surface_energy_J_per_m2": {"r²SCAN+rVV10": -0.944, "r²SCAN": -0.994, "PBEsol": -0.917, "LDA": -1.253, "one-shot HSE06": -0.804}, "the_compound's_usual_phase": "wurtzite (P6₃mc)", "the_film's_energy_over_that_phase's_crystal_and_the_gases_meV_per_cation": {"r²SCAN+rVV10": -162.3, "r²SCAN": -170.8, "PBEsol": -157.5, "LDA": -215.4, "one-shot HSE06": -138.3}, "coverage": "9.08 × (H2O taken up) per nm²", "energy_of_the_change_from_the_bare_film_eV": {"for": "each (H2O taken up)", "r²SCAN+rVV10": -2.09, "r²SCAN": -1.973, "PBEsol": -1.848, "LDA": -2.179, "one-shot HSE06": -1.785, "methods_agree_on_the_sign": "yes"}}, "r²SCAN+rVV10_stress": {"about": "The film's stress beyond its crystal's, as the mean of its two faces. It's positive where a face would shrink, and x is along the cell's first axis.", "surface_stress_N_per_m": {"xx": 1.28, "yy": -0.44, "xy": 0.0}}, "r²SCAN+rVV10_polarisation": {"cations'_mean_shift_against_the_anions_along_x_y_and_the_normal_A": {"in_the_crystal": [0.0, 0.64, 0.0], "in_the_film's_middle": [0.0, 0.64, 0.0]}, "about_that_shift": "The film's is the crystal's, plus the mean change in each middle cation's offset from the centre of the 5 anions that are its nearest in the unstrained crystal.", "that_shift_in_the_middle_along_the_crystal's_as_percent_of_it": 100}, "levels_eV": {"the_top's_vacuum_over_the_bottom's": {"r²SCAN+rVV10": 0.0, "r²SCAN": 0.0, "PBEsol": 0.0, "LDA": 0.0}, "about_the_edges": "Against the vacuum beside each face. The film's own edges are its last filled and first empty levels, wherever in the film they lie. The crystal's edges are those of the bulk, placed by the mean potential at the middle layers' cations, so they leave out surface states and confinement.", "the_film's_own_edges": {"r²SCAN+rVV10": {"top": {"ionisation_energy": 5.12, "electron_affinity": 2.53}, "bottom": {"ionisation_energy": 5.12, "electron_affinity": 2.53}, "gap": 2.59}, "one-shot HSE06": {"top": {"ionisation_energy": 5.67, "electron_affinity": 2.21}, "bottom": {"ionisation_energy": 5.67, "electron_affinity": 2.21}, "gap": 3.46}}, "the_crystal's_edges": {"r²SCAN+rVV10": {"top": {"ionisation_energy": 5.06, "electron_affinity": 2.78}, "bottom": {"ionisation_energy": 5.06, "electron_affinity": 2.78}, "gap": 2.28}, "one-shot HSE06": {"top": {"ionisation_energy": 5.61, "electron_affinity": 2.45}, "bottom": {"ionisation_energy": 5.61, "electron_affinity": 2.45}, "gap": 3.16}}, "change_in_the_crystal's_ionisation_energy_from_the_bare_film_as_the_faces'_mean": {"r²SCAN+rVV10": -0.99, "one-shot HSE06": -0.99, "methods_agree_on_the_sign": "yes"}}, "r²SCAN+rVV10_structure": {"about": "Coordinations are Hoppe's effective ones, with their weighted bond lengths. An anion's charge is Bader's, with its hydrogens'. A face's anions are those down to 1.2 Å under its outer layer of cations.", "space_group_within_0.05_A": "P2_1", "its_cut_leaves_two_like_faces": true, "the_crystal": {"coordination": 4.0, "bond_A": 1.949, "bader_charge_e": 1.62, "anions": ["4 N on 4 cations at 1.95 Å, -1.62 e"]}, "layers_of_cations_from_the_top": {"coordination": [4.0, 4.0, 4.0, 4.0, 4.0, 4.0], "bond_A": [1.91, 1.947, 1.948, 1.948, 1.947, 1.91], "bader_charge_e": [1.74, 1.63, 1.62, 1.62, 1.63, 1.74]}, "each_face's_anions_and_any_foreign_ones_inside": {"top": ["2 N on 4 cations at 1.94 Å, -1.62 e", "1 NH2 on 2 cations at 1.97 Å, -0.49 e", "1 NH3 on 0 cations, +0.08 e", "2 O on 2 cations at 1.83 Å, -1.30 e", "1 OH on 2 cations at 1.90 Å, -0.71 e"], "bottom": ["2 N on 4 cations at 1.94 Å, -1.62 e", "1 NH2 on 2 cations at 1.97 Å, -0.49 e", "1 NH3 on 0 cations, +0.08 e", "2 O on 2 cations at 1.83 Å, -1.30 e", "1 OH on 2 cations at 1.90 Å, -0.71 e"]}, "cell_A": [[6.369, 0.0, 0.0], [0.0, 5.188, 0.0], [0.0, 0.0, 35.6]], "fractional_positions": {"H": "0.4986 0.4128 0.8038; 0.6276 0.6528 0.7823; 0.3706 0.6532 0.7822; 0.4993 0.4342 0.7413; 0.1278 0.4534 0.7318; 0.8707 0.4533 0.7318; 0.6210 0.9533 0.2682; 0.8780 0.9535 0.2681; 0.2494 0.9342 0.2587; 0.1206 0.1531 0.2177; 0.3776 0.1530 0.2177; 0.2490 0.9129 0.1962", "N": "0.4990 0.5355 0.7818; 0.9993 0.3786 0.7185; 0.9995 0.8828 0.6679; 0.4995 0.8775 0.6673; 0.2487 0.3797 0.6418; 0.7503 0.3797 0.6418; 0.2494 0.8794 0.5903; 0.7497 0.8794 0.5903; 0.4995 0.3790 0.5645; 0.9996 0.3790 0.5644; 0.4995 0.8789 0.5129; 0.9997 0.8789 0.5129; 0.7495 0.3789 0.4871; 0.2496 0.3789 0.4871; 0.7497 0.8790 0.4356; 0.2497 0.8790 0.4355; 0.9995 0.3795 0.4097; 0.4999 0.3794 0.4097; 0.9990 0.8797 0.3582; 0.5006 0.8797 0.3582; 0.2498 0.3774 0.3327; 0.7498 0.3828 0.3321; 0.7497 0.8786 0.2815; 0.2491 0.0355 0.2183", "O": "0.7494 0.8961 0.7419; 0.2496 0.8963 0.7419; 0.4995 0.3519 0.7142; 0.2498 0.8519 0.2858; 0.9999 0.3963 0.2581; 0.4997 0.3961 0.2581", "Ga": "0.9995 0.9960 0.7209; 0.4996 0.9843 0.7198; 0.9995 0.5099 0.6669; 0.4995 0.5066 0.6663; 0.2487 0.0029 0.6421; 0.7503 0.0029 0.6421; 0.2492 0.5028 0.5901; 0.7498 0.5028 0.5901; 0.4995 0.0022 0.5646; 0.9996 0.0023 0.5645; 0.4995 0.5023 0.5129; 0.9996 0.5023 0.5128; 0.7496 0.0023 0.4872; 0.2496 0.0023 0.4871; 0.7497 0.5023 0.4355; 0.2497 0.5022 0.4354; 0.9994 0.0029 0.4099; 0.5000 0.0028 0.4099; 0.5006 0.5029 0.3579; 0.9990 0.5029 0.3578; 0.2498 0.0066 0.3337; 0.7498 0.0099 0.3331; 0.2499 0.4842 0.2802; 0.7498 0.4960 0.2791"}}, "notes_on_the_results": {"doubts": ["It lies on another cut of the crystal than the one that breaks the fewest bonds, on which it ended higher or left its phase. Its cut leaves part of a rumpled layer on each face, so each of its layers here joins parts of two. Like films may lie on either cut, and a difference between them can be mainly due to that.", "The bare film that its change counts from lies on another cut of the crystal, so that change includes rearranging the film from one cut to the other.", "Some of its molecules are on no cation, and can turn at little cost, so its levels and the vacuum's step are those of just one of many nearly tied arrangements."]}, "run_times": ["a crystal's r²SCAN+rVV10 relaxation in VASP, with steps from PET-MAD (4 atoms): 391 s on 8 vCPUs (AMD EPYC).", "a search of the faces with the learned potential PET-MAD, 7 runs (24 to 66 atoms): 91 to 604 s each on 16 vCPUs (AMD EPYC, Intel Xeon).", "a film's r²SCAN+rVV10 relaxation in VASP, with steps from PET-MAD, 2 runs (24 atoms): 318 to 389 s each on 16 vCPUs (AMD EPYC).", "a film's r²SCAN+rVV10 relaxation in VASP, with steps from PET-MAD, 5 runs (66 atoms): 511 to 2,067 s each on 32 vCPUs (AMD EPYC, Intel Xeon).", "relaxations with the learned potential PET-MAD, 5 runs (24 to 66 atoms): 16 to 41 s each on 8 vCPUs (AMD EPYC, Intel Xeon).", "a film's single points in VASP, in r²SCAN+rVV10, r²SCAN, PBEsol and the LDA, with Bader's charges by critic2 (66 atoms): 1,189 s on 32 vCPUs (Intel Xeon).", "a film's one-shot HSE06 single point in VASP, after one in r²SCAN+rVV10 (66 atoms): 1,571 s on 32 vCPUs (Intel Xeon).", "a crystal's single points in VASP, in r²SCAN+rVV10, r²SCAN, PBEsol and the LDA, with Bader's charges by critic2, 3 runs (4 to 8 atoms): 149 to 286 s each on 8 vCPUs (AMD EPYC).", "a crystal's one-shot HSE06 single point in VASP, after one in r²SCAN+rVV10 (8 atoms): 245 s on 16 vCPUs (Intel Xeon).", "a crystal's one-shot HSE06 single point in VASP, after one in r²SCAN+rVV10, 2 runs (4 atoms): 320 to 373 s each on 8 vCPUs (AMD EPYC).", "a film's single points in VASP, in r²SCAN+rVV10, r²SCAN, PBEsol and the LDA, with Bader's charges by critic2 (24 atoms): 377 s on 16 vCPUs (Intel Xeon).", "a film's one-shot HSE06 single point in VASP, after one in r²SCAN+rVV10 (24 atoms): 595 s on 16 vCPUs (Intel Xeon).", "a molecule's r²SCAN+rVV10 relaxation in VASP, and its single points in the other functionals (3 atoms): 457 s on 16 vCPUs (AMD EPYC)."]}